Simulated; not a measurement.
{"formula": "IrPdPt3", "space_group": "P-1", "property": "Bader charges", "method": {"name": "r²SCAN, with Bader's analysis of the density", "program": "our DFT code", "known_error": "In our tests on over 100 crystals, our DFT code's and VASP's mean charges of an element differed by 0.01 e in the median, and by about 0.3 e at most, in perchlorates, where our DFT code's match a calculation with all the electrons."}, "notes": ["A Bader charge is not an oxidation state: in a salt it's usually smaller, and in an alloy it also counts how the atoms share the space.", "Our own script averages the atoms' charges, and gives any maximum of the density on a bond between two like atoms of a non-metal or metalloid to those atoms.", "Electrons between the atoms, as in an electride, count as an atom's unless the density has a maximum there.", "The values leave out spin–orbit coupling."], "structure": {"cell": {"a": 4.777, "b": 4.803, "c": 7.317, "alpha": 109.18, "beta": 102.49, "gamma": 99.55}, "sites": [["Ir", "2i", 0.1409, 0.2952, 0.045], ["Pd", "2i", 0.3465, 0.6967, 0.4475], ["Pt", "2i", 0.0462, 0.1002, 0.3467], ["Pt", "2i", 0.2552, 0.4967, 0.7518], ["Pt", "2i", 0.4429, 0.8979, 0.1469]], "relaxed_in": "r²SCAN", "starting_structure": "a calculated one from the Alexandria database"}, "values": {"mean_charges_e": {"Ir": 0.15, "Pd": 0.12, "Pt": -0.09}, "mean_basin_volumes_Å3": {"Ir": 14.8, "Pd": 13.7, "Pt": 15.4}}, "ground_state": {"method": "r²SCAN", "program": "our DFT code", "energy_above_hull_meV_per_atom": 49, "magnetic_order": "none"}, "run_times": {"this_property": ["Our DFT code, r²SCAN single point with Bader charges (10 atoms, 624 k-points): 29 s on 16 vCPUs (AMD EPYC)."]}}